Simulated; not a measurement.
{"formula": "CaCd2In", "space_group": "Cmcm", "property": "optical response and colour of a metal", "method": {"name": "r²SCAN", "program": "dft", "known_error": "In our tests on 21 metals, its reflectance near 633 nm missed the measured one by 4 percentage points in the median, but by 19 to 28 in copper, TiN and AuAl₂, and in an earlier test by 38 in VN."}, "notes": ["The spectrum is that of independent particles, without local fields or spin–orbit coupling. The free electrons' damping isn't calculated, but taken as 0.1 eV. The transitions between bands are smeared by 0.1 eV, and their lifetimes, which would smooth peaks and dips, are left out.", "A reflectance is a flat surface's at normal incidence, and the colour is that of its mirror reflection in daylight. They and ε are means over polarisations. The film is free-standing and has that mean ε, and the sunlight is AM1.5G. The sphere is far smaller than the wavelength, and a value for a range is a mean over photon energy.", "The lowest plasmon is taken as the first energy at which ε₁ rises through zero with an ε₂ under 2, or under 5 if that zero is sharp. The strongest peak of energy loss can lie far higher. Over 8 eV ε₁ often grazes zero, so the plasmon can be many eV wide, and another zero could have counted. Its energy hasn't been tested against measurement."], "structure": {"cell": {"a": 4.745, "b": 11.26, "c": 7.534}, "sites": [["Ca", "4c", 0, 0.081, 0.25], ["Cd", "8f", 0, 0.3778, 0.0545], ["In", "4c", 0, 0.7887, 0.25]], "relaxed_in": "r²SCAN", "starting_structure": "a calculated one from the Alexandria database"}, "values": {"unscreened_plasma_energy_of_free_electrons_eV": 4.35, "least_unscreened_plasma_energy_over_polarisations_eV": 3.54, "polarisation_of_plasmon_and_onset": "along a", "lowest_plasmon_eV": 9.61, "interband_onset_eV": null, "reflectance_percent": {"450 nm": 68, "550 nm": 68, "633 nm": 64, "650 nm": 64}, "permittivity_at_633_nm": {"ε1": -5.3, "ε2": 33}, "interband_ε2": {"0.5 eV": 37, "0.75 eV": 20, "1 eV": 23, "1.25 eV": 23, "1.5 eV": 30, "2 eV": 32, "3 eV": 11, "5 eV": 4.0}, "plasmonic_quality_−ε1/ε2_at_633_nm": 0.16, "colour_CIELAB": {"L*": 85, "a*": -1, "b*": -1, "C*": 2}, "sunlight_absorbed_by_an_opaque_piece_percent": 37, "daylight_through_a_10_nm_film_percent": 15, "width_of_hyperbolic_range_eV": 0.0, "absorption_of_a_small_sphere_in_water_um2_per_um3": {"400 to 700 nm": 11, "700 to 1350 nm": 4.5}, "mean_interband_ε2_from_800_to_2500_nm": 25}, "ground_state": {"method": "r²SCAN", "program": "dft", "energy_above_hull_meV_per_atom": 10, "magnetic_order": "none"}, "notes_on_the_results": {"notes": ["The free electrons' plasma energy is 4.35 eV (5.1 along a, 3.5 along b and 4.3 along c). The plasmon is given for light polarised along a, where the crystal conducts best. That polarisation's ε₁ first rises through zero at 1.25 eV, but with an ε₂ of 12 that is too damped to count as a plasmon. The lowest zero that is sharp, or has little loss, is the plasmon at 9.61 eV.", "Up to 8 eV, the mean ε₂ of the transitions between bands has a local peak of 38 at 1.7 eV. For light polarised along a, the ε₂ of the transitions between bands is already over 1 at 0.3 eV, the lowest energy that is looked at, so no onset is given. A clear window, in which it stays under 1 just above the plasmon, is looked for only where the plasmon lies under 5 eV.", "At 633 nm, by axis, ε is 2.3 + 31i along a, −13 + 32i along b and −5.0 + 34i along c. Depending on the polarisation, it reflects 60% along a, 69% along b and 64% along c, a contrast of 9 points.", "Between 0.5 and 5 eV, a small sphere of it in water absorbs with its most prominent peak at 1.24 eV, where its cross-section for each volume is 6.2 μm² per μm³ and ε is −0.52 + 12i for the polarisation that absorbs most. By 5 eV that cross-section has risen further, to 133. The sphere's plasmon needs ε₁ near −3.5 and a small ε₂.", "From 0.60 eV to 1.24 eV, ε₁ is negative for one polarisation and positive for another, and that is the widest of several such stretches. But to count as hyperbolic it has to be larger in size than ε₂ in both, and no such range is 0.05 eV wide. Within that stretch it comes nearest at 0.96 eV, where ε is −12 + 15i along a, 22 + 32i along b and 2.6 + 23i along c."]}, "run_times": {"this_property": ["r²SCAN single point with independent-particle optics (8 atoms, 288 k-points, 144-point k-mesh for the optics, 130 bands, k·p interpolation between the k-points): 3.0 min on 4 vCPUs (Intel Xeon)."]}}